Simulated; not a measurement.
{"formula": "Y6Al3O", "space_group": "Cmc2_1", "property": "magnetic ground state among collinear orders", "method": {"name": "r²SCAN", "program": "dft", "known_error": "On metals with no moment on V to Ni or in an f shell in our tests, it told rightly whether a magnet has a net moment or is an antiferromagnet in 4 of 7, gave moments to 7 of 18 that have no magnetic order, and made weak magnets' moments several times too large. Its competing phases and elements may have used any of our builds. Put on one zero, their energies agreed within 0.13 meV per atom in nine of ten, but about one magnetic run in fifty ended in another state."}, "notes": ["The moments are spins alone, and a site's is that within a sphere whose radius is about 0.4 of its atom's shortest bond.", "A label such as Y1 counts that element's sites, in the structure's order."], "caution": "Some of these results are doubtful; see the notes after them.", "values": {"magnetic_order": "antiferromagnetic", "kind_of_order_is_decided_in_this_method": true, "net_moment_μB_per_formula_unit": 0.0, "site_moments_μB": {"Y1": [0.08, -0.08], "Y2": [0.04, -0.04], "Y3": [0.02, -0.02], "Y4": [0.08, -0.08], "Al1": [0.01, -0.01]}, "list_of_orders": [{"order": "the ground state's order (spins opposed in none of the Y4–Y4 pairs at 3.33 Å, none at 5.33 Å, all of the Y1–Y4 pairs at 6.14 Å and none of the Y4–Y4 pairs at 6.47 Å)", "energy_meV_per_magnetic_atom": -5.8}, {"order": "spins opposed in none of the Y4–Y4 pairs at 3.33 Å, all at 5.33 Å and all at 6.47 Å", "energy_meV_per_magnetic_atom": -2.8}, {"order": "spins opposed in none of the Y4–Y4 pairs at 3.33 Å, all at 5.33 Å, half of the Y1–Y4 pairs at 6.14 Å and none of the Y4–Y4 pairs at 6.47 Å", "energy_meV_per_magnetic_atom": -2.2}, {"order": "parallel spins", "energy_meV_per_magnetic_atom": 0}, {"order": "spins opposed in all of the Y4–Y4 pairs at 3.33 Å, none at 5.33 Å, all of the Y1–Y4 pairs at 6.14 Å and none of the Y4–Y4 pairs at 6.47 Å", "energy_meV_per_magnetic_atom": 2.3}]}, "structure": {"cell": {"a": 11.797, "b": 13.973, "c": 6.217}, "sites": [["Y", "4a", 0, 0.0877, 0], ["Y", "4a", 0, 0.3058, 0.2863], ["Y", "8b", 0.159, 0.2932, 0.802], ["Y", "8b", 0.2256, 0.4574, 0.319], ["Al", "4a", 0, 0.4845, 0.5876], ["Al", "8b", 0.1128, 0.1215, 0.4708], ["O", "4a", 0, 0.2497, 0.9599]], "relaxed_in": "r²SCAN", "starting_structure": "a calculated one from the Alexandria database"}, "ground_state": {"method": "r²SCAN", "program": "dft", "energy_above_hull_meV_per_atom": 85}, "notes_on_the_results": {"notes": ["By their coarse meshes of k-points, the list's energies can be several meV off.", "Spins are parallel out to 6.07 Å, and opposed in all of the Y1–Y4 pairs at 6.14 Å and in none of the Y1–Y1 pairs at 6.22 Å. Each spin is spread over several atoms or lies between them. The spin density's absolute value adds up to 2.03 μB per formula unit, and the moments within atomic spheres, without their signs, to 0.35. The state that counts as parallel spins has a net moment of 0.73 μB per formula unit, though part of that state's own spin density is opposed, so that its absolute value adds up to 1.69. DFT often gives a metal weak moments that the real one lacks, so this one's may not be real.", "This is the lowest state found from 17 collinear starts. The list's distances and energies, per magnetic atom, are from rougher runs with fewer k-points, on the structure relaxed from parallel spins. With the two compared states relaxed and with the full k-points, this state lies 7.3 meV per magnetic atom below parallel spins. Most of the moment lies outside the spheres of the atoms that count as magnetic, so these energies aren't couplings between those atoms' spins. The list leaves out the starts that lost their opposed spins, or that were compared only on other k-points, and some higher states. The atoms that count as magnetic here are half of the Y."]}}